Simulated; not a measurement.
{"formula": "K2Sn(NH2)6", "space_group": "R-3", "property": "doping limits", "method": {"name": "r²SCAN supercells of the charged native defects, at one k-point, corrected for their size, and set against HSE06's band edges", "program": "VASP 6.6.1, with our DFT code for the band edges and the permittivity, and pydefect 0.10.1 for the correction", "known_error": "Where two crystals' limits differed by 0.75 eV or more, the one with the lower value had reached the higher measured carrier density in 26 of 26 p-type pairs, mostly against three oxides, and 36 of 47 n-type ones, and in wide gaps the limits can be too hopeful by 0.7 eV or more."}, "notes": ["The limits are from vacancies of K, Sn, N and H; the vacancy of a whole NH₂ ion; interstitial K, Sn, N and H; the antisites N on K, N on H, N on Sn, K on N, H on N, Sn on N, Sn on K, K on Sn and H on Sn. Net charges are in brackets, with any spin. With its electrons paired, each is taken at its usual charges, or, if it has none, at growing charges of both signs, up to one that is too great for it, and beyond 4 only as far as its ions' full charges lead. Unpaired electrons are tried where one of those states has a level for them. A listed state needn't be the defect's stable one anywhere in the gap, and at a high charge may include carriers that the host traps beside it. No molecular ion was calculated as an interstitial. The supercell has 84 atoms, and its images lie 9.9 Å apart. There, at one mean-value k-point, away from Γ, VASP relaxed 102 defect structures with PBEsol, and then, with r²SCAN, each defect's best at each charge that it held. A relaxation stops, often at its first step in the second functional, once it is predicted to gain under 4 meV more in the first or 8 meV in the second, and that gain is counted. One that runs out of steps may have up to 50 meV left. The size correction (after Kumagai and Oba) uses a static permittivity of 4.7 to 5.3 by axis.", "A limit is the Fermi level at which the first of these native defects costs nothing, and says nothing of whether a dopant dissolves or is shallow.", "The remaining notes are on the crystal's structure and ground state.", "The gap in r²SCAN is typically 20 to 30% too narrow, by our tests."], "caution": "Some of these results are doubtful; see the notes after them.", "structure": {"cell": {"a": 6.317, "c": 20.026}, "sites": [["K", "6c", 0, 0, 0.178], ["Sn", "3a", 0, 0, 0], ["N", "18f", 0.003, 0.2795, 0.0657], ["H", "18f", 0.0421, 0.7636, 0.2957], ["H", "18f", 0.0692, 0.5534, 0.2584]], "relaxed_in": "r²SCAN", "starting_structure": "a calculated one from the Materials Project"}, "values": {"host_band_gap_eV": 3.84, "p_type_limit_above_valence_band_eV": 2.27, "n_type_limit_below_conduction_band_eV": -0.34, "growth_for_these_limits": "the one that needs the least gas", "are_only_lower_bounds": true}, "ground_state": {"method": "r²SCAN", "program": "our DFT code", "energy_above_hull_meV_per_atom": 0, "magnetic_order": "none"}, "notes_on_the_results": {"notes": ["Aligned by the mean electrostatic potential, HSE06's valence-band top lies 0.60 eV below r²SCAN's, and its conduction-band bottom 0.27 eV above r²SCAN's, whose gap is 2.96 eV with the supercell's settings. These values leave out spin–orbit coupling, which hardly changes the ground state's gap. The chemical potentials are bounded by the crystal's competing phases, calculated in our DFT code with r²SCAN at 0 K, and by H₂ and N₂ at 1000 K and 1 bar, with free energies from CODATA and the NIST-JANAF tables. Any lower form of its own formula is ignored.", "p-type limit: 2.27 eV, counted from the valence-band top into the gap. With the Fermi level there, interstitial K (+) costs nothing. This is with chemical potentials, counted from the elements at 0 K, of −0.71 eV for K, −0.04 eV for Sn, −0.33 eV for N and −0.35 eV for H, in equilibrium with solid K₆Sn₂₅ from the Materials Project, solid K(NH₃)₂NH₂ from the Materials Project and solid KSn from the Materials Project. By these energies the crystal can't form from H₂ and N₂ at 1000 K and 1 bar (−0.71 eV for H and −1.03 eV for N), so the growth that needs the least of those gases is taken, whether or not it is the best. For p-type doping it is usually the worst.", "In that growth, with the Fermi level at the valence-band top, the formation energies, in the order in which the donors would pin it, are −2.27 eV for interstitial K (+), −1.87 eV for interstitial H (+), −1.69 eV for the NH₂ vacancy (+), −2.19 eV for N on H (2+), −1.09 eV for the N vacancy (+), −1.08 eV for Sn on K (2+, spin 1/2), −0.47 eV for Sn on K (+), −0.24 eV for N on H (+, spin 1/2), 0.72 eV for Sn on N (+) and 0.84 eV for interstitial N (+). For interstitial N (3+), interstitial Sn (4+), interstitial Sn (2+), N on K (2+), a lower form of N on H (2+), N on Sn (+), K on N (2+), H on N (2+), Sn on N (3+) and Sn on K (3+) there is only a rough estimate from PBEsol, by which each would pin the Fermi level later. Interstitial K (+) has 6 H at 2.61 Å and 6 N at 2.97 Å.", "n-type limit: −0.34 eV, counted from the conduction-band bottom into the gap, and so inside the band. Only with the Fermi level there would the K vacancy (−) cost nothing. In a gap this wide, the error in that edge leaves it open whether n-type doping is hindered. This is in the same growth.", "In that growth, with the Fermi level at the conduction-band bottom, the formation energies, in the order in which the acceptors would pin it, are 0.34 eV for the K vacancy (−), 0.79 eV for interstitial H (−), 0.79 eV for the H vacancy (−), 2.84 eV for K on Sn (3−), 1.39 eV for the N vacancy (−), 3.25 eV for K on Sn (2−, spin 1/2), 3.40 eV for N on K (2−), 1.83 eV for Sn on N (−), 2.10 eV for interstitial N (−), 12.86 eV for N on Sn (6−, spin 1/2), 6.88 eV for interstitial N (3−), 4.59 eV for interstitial N (2−, spin 1/2), 2.49 eV for N on K (−, spin 1/2), 4.99 eV for N on H (2−) and 2.95 eV for N on H (−, spin 1/2). Where a defect costs more at a greater charge, by these energies it never takes that charge with the Fermi level in the gap. For the Sn vacancy (4−), a lower form of interstitial N (3−), N on K (4−), N on H (4−), N on Sn (−), N on Sn (3−), N on Sn (5−) and H on Sn (3−) there is only a rough estimate from PBEsol, by which each would pin the Fermi level later. Around the K vacancy (−), its 6 nearest N (at first 2.85 to 2.93 Å away) move about 0.1 Å outwards, and its 9 nearest H (at first 2.87 to 3.46 Å away) move by up to 0.1 Å outwards and 0.3 Å inwards.", "HSE06 often falls short in a gap this wide. DD-RSH-CAM, a hybrid whose exact exchange follows the crystal's screening in r²SCAN, puts the band edges 6.0 eV apart, by our DFT code and without spin–orbit coupling. With its edges in place of HSE06's, the same defects would give a p-type limit of 3.75 eV and an n-type limit of 0.39 eV. That can't be trusted across so large a difference, but the limits from HSE06 are probably too hopeful.", "The N vacancy (3+), the N vacancy (2+), N on K (4+), N on H (4+), N on H (3+), N on Sn (3+), N on Sn (2+), K on N (4+) and Sn on N (5+) are left out, since each doesn't hold that charge here, and takes electrons from the valence band or from distant atoms. The N vacancy (3−), the N vacancy (2−), N on Sn (7−), K on N (2−), Sn on N (3−) and Sn on N (2−) are left out, since each doesn't hold that charge here, and gives electrons to the conduction band or to distant atoms. Whether a defect holds a charge was tested only in PBEsol or r²SCAN, so a state that is left out might be held with the Fermi level between r²SCAN's band edge and HSE06's. The n-type limit lies beyond r²SCAN's own band edge, so such a state could pin the Fermi level sooner. A hole or an electron in a wide orbital that is made of a band's own states is taken to move with that band's edge from r²SCAN to HSE06. The formation energies above include that change, which is 0.55 eV for N on H (2−)."]}, "run_times": {"this_property": ["Our DFT code, r²SCAN single point (21 atoms, 50 k-points): 6 s on 4 vCPUs (AMD EPYC).", "Our DFT code, HSE06 single point (21 atoms, 50 k-points): 31 s on 16 vCPUs (AMD EPYC).", "Our DFT code, r²SCAN single point with band energies (21 atoms, 98 k-points, bands at 4 k-points): 9 s on 4 vCPUs (AMD EPYC).", "Our DFT code, r²SCAN DFPT Γ-point phonons, permittivity and Born charges with their ground state (21 atoms, 81 k-points, further k-points of its own for the field's response): 32 s on 16 vCPUs (AMD EPYC).", "pydefect, finite-size charge corrections, 130 runs: 2 to 4 s each on 4 vCPUs (AMD EPYC), summing to 5.4 min.", "Our DFT code, r²SCAN DFPT permittivity and Born charges with their ground state (21 atoms, 81 k-points, further k-points of its own for the field's response): 11 s on 16 vCPUs (AMD EPYC).", "Our DFT code, RPA@r²SCAN dielectric matrix at one q-point with its ground state (21 atoms, 4 k-points, 962 empty bands, 150 eV screening cutoff): 15 s on 16 vCPUs (AMD EPYC).", "Our DFT code, DD-RSH-CAM single point (21 atoms, 50 k-points): 34 s on 16 vCPUs (AMD EPYC).", "Its runs, timed or not, include those on the perfect crystal, and any on an element, but not those behind its hull of competing phases."]}}